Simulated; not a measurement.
{"formula": "C15H10F6S2", "space_group": "P-1", "property": "effective masses", "method": {"name": "r²SCAN+rVV10 without spin–orbit coupling or phonons, as the bare bands' conductivity masses, averaged over each edge's carriers at 300 K", "program": "The DFT code and BoltzTraP2 26.3.1"}, "notes": ["A carrier's mass is the harmonic mean over directions.", "The distance to the next band is the least at one k-point, among the states within 0.1 eV of the edge.", "Values are capped at 50 mₑ. A heavier mass is only rough, and the interpolation's noise can make it far too light.", "Coordinates of k are in the reciprocal axes of the conventional cell.", "The remaining notes are on the crystal's structure and ground state.", "In a crystal of molecules, the gap in r²SCAN+rVV10 was typically 35 to 45% narrower than by G₀W₀ in our tests."], "structure": {"cell": {"a": 8.511, "b": 9.53, "c": 10.506, "alpha": 77.53, "beta": 66.24, "gamma": 66.58}, "sites": [["C", "2i", 0.0214, 0.125, 0.1985], ["C", "2i", 0.0594, 0.76, 0.4619], ["C", "2i", 0.0796, 0.886, 0.3521], ["C", "2i", 0.2032, 0.0502, 0.1749], ["C", "2i", 0.2383, 0.9117, 0.2612], ["C", "2i", 0.2674, 0.7102, 0.0502], ["C", "2i", 0.2628, 0.2747, 0.7647], ["C", "2i", 0.3103, 0.5763, 0.1495], ["C", "2i", 0.3231, 0.4138, 0.7442], ["C", "2i", 0.3477, 0.3215, 0.2818], ["C", "2i", 0.4097, 0.5478, 0.2351], ["C", "2i", 0.4211, 0.8064, 0.2521], ["C", "2i", 0.4323, 0.4002, 0.3089], ["C", "2i", 0.443, 0.135, 0.741], ["C", "2i", 0.4895, 0.6515, 0.2469], ["H", "2i", -0.0577, 0.8027, 0.5556], ["H", "2i", -0.0416, 0.3312, 0.5727], ["H", "2i", 0.0426, 0.7701, 0.8528], ["H", "2i", 0.1339, 0.7967, 0.0976], ["H", "2i", 0.181, 0.7089, 0.4905], ["H", "2i", 0.3091, 0.0889, 0.0956], ["H", "2i", 0.3699, 0.7648, 0.0155], ["H", "2i", 0.2673, 0.6745, 0.9584], ["H", "2i", 0.3427, 0.209, 0.3237], ["H", "2i", 0.5049, 0.3567, 0.3811], ["S", "2i", 0.1085, 0.9695, 0.6725], ["S", "2i", 0.2437, 0.4235, 0.164], ["F", "2i", 0.1463, 0.265, 0.8966], ["F", "2i", 0.1787, 0.285, 0.6771], ["F", "2i", 0.2013, 0.5159, 0.8417], ["F", "2i", 0.3231, 0.4897, 0.6179], ["F", "2i", 0.4161, 0.0175, 0.837], ["F", "2i", 0.5012, 0.9194, 0.3858]], "relaxed_in": "r²SCAN+rVV10", "starting_structure": "a measured one from the Crystallography Open Database"}, "values": {"electron_mass_mₑ": 12, "electron_masses_by_direction_mₑ": {"at 2° from [1−1−1]": 4.3, "at 24° from a": "over 50", "at 10° from [11−1]": "over 50"}, "electron_density_of_states_mass_mₑ": 12, "effective_density_of_conduction_states_at_300_K_per_cm3": 1.1e+21, "conduction_bottom_at": "Γ", "distance_to_the_next_conduction_band_eV": 0.05, "hole_mass_mₑ": 12, "hole_masses_by_direction_mₑ": {"at 2° from [1−1−1]": 4.3, "at 10° from [11−1]": "over 50", "at 24° from a": "over 50"}, "hole_density_of_states_mass_mₑ": 13, "effective_density_of_valence_states_at_300_K_per_cm3": 1.1e+21, "valence_top_at": "zone-boundary point k = (0.5, 0.5, 0)", "distance_to_the_next_valence_band_eV": 0.03}, "ground_state": {"method": "r²SCAN+rVV10", "program": "dft", "energy_above_hull_meV_per_atom": 256, "magnetic_order": "none"}, "notes_on_the_results": {"notes": ["The conduction band comes within 0.02 eV of its bottom at the zone-boundary point k = (0.5, 0.5, 0) too.", "Electrons, whose edge lies at Γ: 4.33 mₑ at 2° from [1−1−1], 96 at 24° from a and 280 at 10° from [11−1], with a harmonic mean of 12.2. Their band comes within 0.02 eV of that edge at the zone-boundary point k = (0.5, 0.5, 0), where the gap counts as direct. Their density-of-states mass, with all bands and valleys, is 12.1 mₑ. At the edge's own wavevector, the next band lies 0.17 eV higher. Among the states within 0.1 eV of the edge, that vertical distance falls to about 0.05 eV.", "Holes, whose edge lies at the zone-boundary point k = (0.5, 0.5, 0): 4.33 mₑ at 2° from [1−1−1], 110 at 10° from [11−1] and 400 at 24° from a, with a harmonic mean of 12.4. Their density-of-states mass, with all bands and valleys, is 12.7 mₑ. At the edge's own wavevector, the next band lies 0.23 eV lower. Among the states within 0.1 eV of the edge, that vertical distance falls to about 0.03 eV.", "The remaining notes are on the crystal's structure and ground state.", "Its volume ends 10% smaller and its cell's c ends 6% shorter than in the measured structure from which it began. The calculation leaves out thermal and zero-point expansion."], "on_the_method": {"known_error": "We have no test on crystals of molecules or on bands as narrow as its electrons' and holes', whose masses depend strongly on the functional, and whose real carriers often hop as small polarons."}}, "run_times": {"this_property": ["r²SCAN+rVV10 single point with band energies, 6 runs (66 atoms, 18 k-points): from 20 s (bands at 1 k-point) to 2.1 min (bands at 320 k-points) on 16 vCPUs (Intel Xeon), summing to 7.9 min.", "BoltzTraP2, band interpolation and Boltzmann transport (66 atoms, 6 bands, 563 irreducible k-points): 5 s on 4 vCPUs (AMD EPYC).", "Together these used 2.1 vCPU-hours."]}}